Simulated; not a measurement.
{"formula": "BaCaMgBi2", "space_group": "Cmc2_1", "property": "infrared spectrum", "method": {"name": "r²SCAN+rVV10, from the harmonic vibrations at Γ and the Born charges, with the response to a field in r²SCAN", "program": "dft", "known_error": "In our tests of r²SCAN on 200 measured infrared and Raman lines of 41 crystals, half of the frequencies were within 1.6% and nine in ten within 7%, soft ones worst, but no intensity was compared with a measurement."}, "notes": ["By symmetry, the optical modes are 5A2, seen in Raman spectra alone; and 9A1 + 4B1 + 9B2, seen in both Raman and infrared spectra.", "Only a few kinds of bond are examined in naming a mode's motion, so it may also stretch others.", "The lines are at their harmonic, transverse frequencies. Stability away from Γ wasn't calculated. Intensities are areas, averaged over directions and for a mole of the formula as it's written. A relative one has the largest as 100, and is null where symmetry forbids the line. Brackets give the direction of the field that is absorbed. Only the main shares of the kinetic energy are given.", "The remaining notes are on the crystal's structure and ground state.", "Without spin–orbit coupling, the gap in r²SCAN+rVV10 of a compound of Pb, Bi or Po can be far wider than the real one, as it is in PbTe and Bi₂Te₃.", "With spin–orbit coupling a gap in r²SCAN+rVV10 is usually too narrow, so it needn't be nearer the real one than the gap without."], "caution": "Some of these results are doubtful; see the notes after them.", "values": {"infrared_active_lines": 22, "strongest_line_cm-1": 156, "its_intensity_km_per_mol": 295, "total_intensity_km_per_mol": 1072, "highest_polar_longitudinal_frequency_cm-1": 249, "lines": [{"frequency_cm-1": 47, "symmetry": "B2 (∥ b)", "relative_intensity": 0, "raman_active": true, "kinetic_energy": "Bi 84%"}, {"frequency_cm-1": 48, "symmetry": "A1 (∥ c)", "relative_intensity": 2, "raman_active": true, "kinetic_energy": "Bi 77%, Ba 19%"}, {"frequency_cm-1": 51, "symmetry": "A1 (∥ c)", "relative_intensity": 4, "raman_active": true, "kinetic_energy": "Ba 50%, Bi 43%"}, {"frequency_cm-1": 52, "symmetry": "A2", "relative_intensity": null, "raman_active": true, "kinetic_energy": "Bi 59%, Ba 38%"}, {"frequency_cm-1": 63, "symmetry": "A1 (∥ c)", "relative_intensity": 10, "raman_active": true, "kinetic_energy": "Bi 72%, Ba 23%"}, {"frequency_cm-1": 66, "symmetry": "B1 (∥ a)", "relative_intensity": 3, "raman_active": true, "kinetic_energy": "Bi 74%, Ba 19%"}, {"frequency_cm-1": 67, "symmetry": "A2", "relative_intensity": null, "raman_active": true, "kinetic_energy": "Bi 79%, Ba 18%"}, {"frequency_cm-1": 72, "symmetry": "B2 (∥ b)", "relative_intensity": 0, "raman_active": true, "kinetic_energy": "Ba 53%, Bi 45%"}, {"frequency_cm-1": 75, "symmetry": "B1 (∥ a)", "relative_intensity": 10, "raman_active": true, "kinetic_energy": "Ba 58%, Bi 38%"}, {"frequency_cm-1": 78, "symmetry": "B2 (∥ b)", "relative_intensity": 1, "raman_active": true, "kinetic_energy": "Bi 65%, Ba 33%"}, {"frequency_cm-1": 80, "symmetry": "A1 (∥ c)", "relative_intensity": 1, "raman_active": true, "kinetic_energy": "Bi 87%"}, {"frequency_cm-1": 85, "symmetry": "A2", "relative_intensity": null, "raman_active": true, "kinetic_energy": "Bi 56%, Ba 44%"}, {"frequency_cm-1": 86, "symmetry": "B2 (∥ b)", "relative_intensity": 0, "raman_active": true, "kinetic_energy": "Bi 98%"}, {"frequency_cm-1": 93, "symmetry": "A1 (∥ c)", "relative_intensity": 4, "raman_active": true, "kinetic_energy": "Ba 72%, Bi 23%"}, {"frequency_cm-1": 94, "symmetry": "B2 (∥ b)", "relative_intensity": 63, "raman_active": true, "kinetic_energy": "Ba 70%, Bi 29%"}, {"frequency_cm-1": 129, "symmetry": "A1 (∥ c)", "relative_intensity": 42, "raman_active": true, "kinetic_energy": "Ca 72%"}, {"frequency_cm-1": 146, "symmetry": "A2", "relative_intensity": null, "raman_active": true, "kinetic_energy": "Ca 99%"}, {"frequency_cm-1": 148, "symmetry": "A1 (∥ c)", "relative_intensity": 15, "raman_active": true, "kinetic_energy": "Ca 87%"}, {"frequency_cm-1": 156, "symmetry": "B1 (∥ a)", "relative_intensity": 100, "raman_active": true, "kinetic_energy": "Ca 82%"}, {"frequency_cm-1": 157, "symmetry": "B2 (∥ b)", "relative_intensity": 10, "raman_active": true, "kinetic_energy": "Ca 73%, Mg 20%"}, {"frequency_cm-1": 162, "symmetry": "B2 (∥ b)", "relative_intensity": 10, "raman_active": true, "kinetic_energy": "Mg 51%, Ca 42%", "motion": "stretches Mg–Bi"}, {"frequency_cm-1": 169, "symmetry": "A1 (∥ c)", "relative_intensity": 25, "raman_active": true, "kinetic_energy": "Mg 80%", "motion": "stretches Mg–Bi"}, {"frequency_cm-1": 219, "symmetry": "B2 (∥ b)", "relative_intensity": 5, "raman_active": true, "kinetic_energy": "Ca 55%, Mg 43%", "motion": "stretches Mg–Bi"}, {"frequency_cm-1": 234, "symmetry": "A1 (∥ c)", "relative_intensity": 5, "raman_active": true, "kinetic_energy": "Mg 90%", "motion": "stretches Mg–Bi"}, {"frequency_cm-1": 235, "symmetry": "B2 (∥ b)", "relative_intensity": 22, "raman_active": true, "kinetic_energy": "Mg 76%, Ca 20%", "motion": "stretches Mg–Bi"}, {"frequency_cm-1": 241, "symmetry": "A2", "relative_intensity": null, "raman_active": true, "kinetic_energy": "Mg 93%", "motion": "stretches Mg–Bi"}, {"frequency_cm-1": 242, "symmetry": "B1 (∥ a)", "relative_intensity": 32, "raman_active": true, "kinetic_energy": "Mg 89%", "motion": "stretches Mg–Bi"}]}, "structure": {"cell": {"a": 4.859, "b": 18.966, "c": 7.509}, "sites": [["Ba", "4a", 0, 0.1978, 0], ["Ca", "4a", 0, 0.0195, 0.2917], ["Mg", "4a", 0, 0.4067, 0.1185], ["Bi", "4a", 0, 0.1655, 0.5151], ["Bi", "4a", 0, 0.4406, 0.5102]], "relaxed_in": "r²SCAN+rVV10", "starting_structure": "a calculated one from the Open Quantum Materials Database"}, "ground_state": {"method": "r²SCAN+rVV10", "program": "dft", "energy_above_hull_meV_per_atom": 0, "magnetic_order": "none"}, "notes_on_the_results": {"notes": ["The Born charges, as means over directions and each element's atoms, are 2.70 for Ba, 2.06 for Ca, 1.58 for Mg and −3.17 for Bi. A line's dipole needn't follow from the mean Born charges, since their principal values run from 2.18 to 3.49 for Ba and from 1.59 to 2.48 for Ca.", "Spin–orbit coupling closes the gap in r²SCAN+rVV10, so these values, which leave it out, may be far off."]}, "run_times": {"this_property": ["r²SCAN+rVV10 finite-difference Γ-point phonons with their ground state (10 atoms, 144 k-points): 3.1 min on 16 vCPUs (AMD EPYC).", "r²SCAN DFPT permittivity and Born charges with their ground state (10 atoms, 144 k-points, 864-point k-mesh for the density and further k-points of its own for the field's response): 3.0 min on 16 vCPUs (AMD EPYC).", "Together these used 98 vCPU-minutes."]}}